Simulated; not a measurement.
{"formula": "BaMg6Ge2", "space_group": "P4/mmm", "property": "electric field gradients and quadrupole couplings", "method": {"name": "r²SCAN", "program": "dft", "known_error": "In our tests on 74 crystals, 83 quadrupole couplings of various elements lay typically 10% from the measured ones, and within 25% four times in five, though small ones can be far off."}, "notes": ["The gradients are for atoms at rest. Vzz is the tensor's principal value of largest size. A coupling is the size of eQVzz/h, for the isotope's tabulated quadrupole moment Q (Stone, IAEA, INDC(NDS)-0833, 2021). A site's number counts its element's sites in the structure's order."], "caution": "Some of these results are doubtful; see the notes after them.", "structure": {"cell": {"a": 4.578, "c": 10.285}, "sites": [["Ba", "1a", 0, 0, 0], ["Mg", "1b", 0, 0, 0.5], ["Mg", "1d", 0.5, 0.5, 0.5], ["Mg", "4i", 0, 0.5, 0.2851], ["Ge", "2h", 0.5, 0.5, 0.1335]], "relaxed_in": "r²SCAN", "starting_structure": "a calculated one from the Alexandria database"}, "values": {"sites": {"Ba": {"Vzz_1e21_V_per_m2": 4.14, "asymmetry": 0.0, "isotope": "137Ba", "quadrupole_coupling_size_MHz": 23.6, "highest_NQR_line_MHz": 11.8}, "Mg1": {"Vzz_1e21_V_per_m2": -0.58, "asymmetry": 0.0, "Vzz_axis": "along c", "isotope": "25Mg", "quadrupole_coupling_size_MHz": 2.78, "highest_NQR_line_MHz": 0.835}, "Mg2": {"Vzz_1e21_V_per_m2": 0.18, "asymmetry": 0.0, "Vzz_axis": "along c", "isotope": "25Mg", "quadrupole_coupling_size_MHz": 0.85, "highest_NQR_line_MHz": 0.255}, "Mg3": {"Vzz_1e21_V_per_m2": -0.96, "asymmetry": 0.76, "Vzz_axis": "at right angles to c", "isotope": "25Mg", "quadrupole_coupling_size_MHz": 4.63, "highest_NQR_line_MHz": 1.27}, "Ge": {"Vzz_1e21_V_per_m2": 12.9, "asymmetry": 0.0, "isotope": "73Ge", "quadrupole_coupling_size_MHz": 61.0, "highest_NQR_line_MHz": 10.2}}}, "ground_state": {"method": "r²SCAN", "program": "dft", "energy_above_hull_meV_per_atom": 42, "magnetic_order": "none"}, "notes_on_the_results": {"notes": ["At Mg2, a coarser mesh of k-points changes the gradient by 5%.", "At Ba and Ge, a coarser mesh of k-points may change the gradient by up to a quarter, or by 0.04 × 10²¹ V/m² where it is small."]}, "run_times": {"this_property": ["r²SCAN single point with electric field gradients (9 atoms, 1,800 k-points): 13 s on 16 vCPUs (AMD EPYC).", "r²SCAN single point with electric field gradients (9 atoms, 968 k-points): 21 s on 4 vCPUs (AMD EPYC).", "Together these used 4.9 vCPU-minutes."]}}